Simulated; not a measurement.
{"formula": "Rb3LiNp2S6", "space_group": "C2/m", "property": "electric field gradients and quadrupole couplings", "method": {"name": "r²SCAN+rVV10", "program": "dft", "known_error": "In our tests on 74 crystals, none a known magnet or with a U, 83 quadrupole couplings lay typically 10% from the measured ones, but small ones can be far off, and in four salts with nearly degenerate d orbitals Fe's Mössbauer splittings were mostly 1.6 to 3 times too large."}, "notes": ["The gradients are for atoms at rest. Vzz is the tensor's principal value of largest size. A coupling is the size of eQVzz/h, for the isotope's tabulated quadrupole moment Q (Stone, IAEA, INDC(NDS)-0833, 2021). A site's number counts its element's sites in the structure's order.", "Spin–orbit coupling is left out, which can move the gradients at and beside Np. In our tests it moved some heavy elements' by next to nothing, and Bi's in Bi₂Se₃ by over half.", "The gradients are those of the magnetic state, whose order, uneven filling of the orbitals or slight distortion can give a site a gradient or an asymmetry that the structure's symmetry forbids. Where it makes a site's atoms differ, the largest is given. An NQR line leaves out the hyperfine field of that order, which would split it.", "The remaining notes are on the crystal's structure and ground state.", "A partly filled 5f shell has several states in r²SCAN, and a calculation can end in one that is up to 0.1 eV per atom above the lowest, with another gap and another ranking of the magnetic orders.", "The ground state's moments on neptunium are the spins alone, without the orbital moments that spin–orbit coupling brings. The real moments on neptunium, and their order, may be quite different, or they may vanish.", "r²SCAN puts the filled 5f levels of neptunium too high and the empty ones too low, so the real gap may be much wider than r²SCAN's.", "With spin–orbit coupling a gap in r²SCAN+rVV10 is usually too narrow, so it needn't be nearer the real one than the gap without.", "r²SCAN+rVV10 can choose the wrong magnetic order, or give one to a crystal that really has none."], "structure": {"cell": {"a": 7.022, "b": 12.186, "c": 7.903, "beta": 106.98}, "sites": [["Rb", "2a", 0, 0, 0], ["Rb", "4g", 0, 0.3426, 0], ["Li", "2d", 0, 0.5, 0.5], ["Np", "4h", 0, 0.1672, 0.5], ["S", "4i", 0.2166, 0, 0.6881], ["S", "8j", 0.2395, 0.3248, 0.6945]], "relaxed_in": "r²SCAN+rVV10", "starting_structure": "a calculated one from the Alexandria database"}, "values": {"sites": {"Rb1": {"Vzz_1e21_V_per_m2": -7.35, "asymmetry": 0.1, "isotope": "87Rb", "quadrupole_coupling_size_MHz": 23.7, "highest_NQR_line_MHz": 11.9}, "Rb2": {"Vzz_1e21_V_per_m2": -7.12, "asymmetry": 0.02, "isotope": "87Rb", "quadrupole_coupling_size_MHz": 23.0, "highest_NQR_line_MHz": 11.5}, "Li": {"Vzz_1e21_V_per_m2": 0.036, "asymmetry": 0.49, "Vzz_axis": "at 68° to its shortest bond (to S)", "isotope": "7Li", "quadrupole_coupling_size_MHz": 0.035, "highest_NQR_line_MHz": 0.018}, "Np": {"Vzz_1e21_V_per_m2": null}, "S1": {"Vzz_1e21_V_per_m2": 0.47, "asymmetry": 0.42, "isotope": "33S", "quadrupole_coupling_size_MHz": 0.786, "highest_NQR_line_MHz": 0.405}, "S2": {"Vzz_1e21_V_per_m2": 0.35, "asymmetry": 0.28, "isotope": "33S", "quadrupole_coupling_size_MHz": 0.581, "highest_NQR_line_MHz": 0.294}}}, "ground_state": {"method": "r²SCAN+rVV10", "program": "dft", "energy_above_hull_meV_per_atom": 12, "magnetic_order": "antiferromagnetic"}, "notes_on_the_results": {"notes": ["In 10²¹ V/m², Vzz comes out as +13.2 (asymmetry 0.10) at Np. That isn't given as a value, since the f shell may be partly filled, and this calculation can't be relied on for which of its orbitals are filled."]}, "run_times": {"this_property": ["r²SCAN+rVV10 single point with electric field gradients (24 atoms, 96 k-points, spin-polarised): 25 min on 32 vCPUs (Intel Xeon)."]}}